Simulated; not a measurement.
{"formula": "Ca6Ag16N", "space_group": "Im-3m", "property": "orbital make-up of the electronic states", "method": {"name": "r²SCAN, with Löwdin's projections of the states", "program": "our DFT code", "known_error": "In our tests on 61 crystals, our DFT code and VASP agreed within 0.05 eV on a centre and 1 point on a share nine times in ten, but another choice of orbitals often changes a share by 10 to 60% of itself, and typically moves a centre by 0.1 eV, or by 0.3 for an early metal's d and 0.7 for a metal's p."}, "notes": ["Our DFT code projects the states on free atoms' orbitals, made orthogonal by Löwdin's method, and our own script averages over energy, so counts and shares are approximate.", "A shell's centre is the mean energy of the middle 80% of its filled states, over all its element's atoms, and its marks are the means around their 10% and 90% points. Its count includes its share of the bonds, so a formally empty shell has one too.", "What a shell has below the lowest energy that is counted, as in the 2s bands of N, O and F, is left out, so its count can be short.", "Energies are from the Fermi level, and states are counted down to −12 eV. A shell may have gaps between its marks, so its centre is a mean and needn't be a level. Weight in a distant band can pull a mark far out, and the centre too.", "Densities of states are of both spins, and are converged to about 5%, except beside narrow peaks and in dips. Those at the Fermi level are averaged over about 0.1 eV, so beside a steep edge they take in its tail.", "The empty d shell of Ca is projected on for the shares, and not for the counts.", "The d shell of Ca is wide enough to take in part of the neighbours' states, so its weight at the Fermi level can be too high."], "caution": "Some of these results are doubtful; see the notes after them.", "values": {"filled_shells": {"Ag 4d": {"electrons_per_atom": 9.9, "centre_eV": -4.93, "lower_mark_eV": -6.1, "upper_mark_eV": -3.7}, "N 2p": {"electrons_per_atom": 4.9, "centre_eV": -2.61, "lower_mark_eV": -3.0, "upper_mark_eV": -1.9}}, "states_at_the_fermi_level_per_eV_per_atom": 0.3, "mean_states_per_eV_per_atom_in_ranges_from_the_fermi_level": {"−1.5 to 0 eV": 0.27, "−0.3 to 0 eV": 0.38, "0 to 0.3 eV": 0.32, "0 to 1.5 eV": 0.47}, "shares_at_the_fermi_level_percent": {"Ca 3d": 23, "Ag 4d": 8, "N 2p": 2, "the rest": 67}, "states_at_the_fermi_level_per_eV_per_atom_of_its_element": {"Ca 3d": 0.26, "Ag 4d": 0.035, "N 2p": 0.13}}, "structure": {"cell": {"a": 9.782}, "sites": [["Ca", "12e", 0.2553, 0, 0], ["Ag", "8c", 0.25, 0.25, 0.25], ["Ag", "24h", 0, 0.3467, 0.3467], ["N", "2a", 0, 0, 0]], "relaxed_in": "r²SCAN", "starting_structure": "a measured one from the Crystallography Open Database"}, "ground_state": {"method": "r²SCAN", "program": "our DFT code", "energy_above_hull_meV_per_atom": 0, "magnetic_order": "none"}, "notes_on_the_results": {"notes": ["Within 1.5 eV of the Fermi level the density of states, per eV and atom and averaged over about 0.1 eV, is highest (0.60) at +1.00 eV. Within 1.5 eV of the Fermi level it is lowest (0.20) at −0.75 eV.", "The rest of the states lies in shells that aren't named, such as most elements' outer s, or in no orbital, as between the atoms. At the Fermi level it is so large that the named shells are a poor description. Most metals' empty p shells aren't projected on, so their neighbours' counts and shares take in part of that weight."]}, "run_times": {"this_property": ["Our DFT code, r²SCAN single point with density of states, 2 runs (23 atoms, 5×5×5 k-mesh, 10×10×10 k-mesh for the density of states): 36 to 37 s each on 16 vCPUs (AMD EPYC).", "Of these, the runs added for the analysis of the shells (methods run: r²SCAN) used 9.6 vCPU-minutes.", "Of these, the runs added for the analysis of the Fermi level (methods run: r²SCAN) used 9.9 vCPU-minutes.", "A calculation may also rest on runs that weren't added for it."]}}